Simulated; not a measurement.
{"formula": "TiSnO4", "space_group": "Cm", "property": "point defect", "of": {"defect": "O vacancy", "site": ["O", "2a", 0.1153, 0, 0.7772]}, "method": {"name": "DD-RSH-CAM supercell at one k-point, with the atoms held where r²SCAN left them after a search in PBEsol, and corrected for its size", "program": "Our DFT code for the hybrid's energies, with VASP 6.6.1 for the search and the defect's orbitals, our DFT code for the band gap and the permittivities, and pydefect 0.10.1 for the correction", "known_error": "Seven anion vacancies' levels were 0.2 eV from measured ones on average. Those checks against measurement, and any on this hybrid's levels in the notes, took its energies from VASP, and weren't repeated with our DFT code's, which are used here."}, "notes": ["Charges from +2 to 0 were calculated, in a supercell of 90 atoms whose images lie 9.9 Å apart. There, at one mean-value k-point, away from Γ, VASP relaxed seven defect structures with PBEsol, and then, with r²SCAN, the best at each charge that the defect held. A relaxation stops, often at its first step in the second functional, once it is predicted to gain under 4 meV more in the first or 8 meV in the second, and that gain is counted. One that runs out of steps may have up to 50 meV left. The size correction (after Kumagai and Oba) uses a static permittivity of 19 to 59 by axis. Of three sites it is on the one that is lowest at a charge of +2, by 0.51 and 0.73 eV in PBEsol. Its other charges were started only there, and on another site its levels may differ. Of the nine sites that O has, only three were calculated.", "The remaining notes are on the crystal's structure and ground state.", "The gap in r²SCAN is typically 20 to 30% too narrow, by our tests."], "caution": "Some of these results are doubtful; see the notes after them.", "values": {"host_band_gap_eV": 4.85, "stable_charges": [2, 1, 0], "further_charges_may_be_stable": true, "transition_levels": [{"charges": "+2/+1", "above_valence_band_eV": 3.7, "below_conduction_band_eV": 1.15}, {"charges": "+1/0", "above_valence_band_eV": null, "below_conduction_band_eV": null}]}, "structure": {"cell": {"a": 9.078, "b": 6.603, "c": 7.346, "beta": 112.33}, "sites": [["Ti", "2a", 0, 0, 0], ["Ti", "2a", 0.02, 0, 0.5073], ["Ti", "2a", 0.3414, 0, 0.8175], ["Sn", "2a", 0.343, 0, 0.317], ["Sn", "2a", 0.6761, 0, 0.1499], ["Sn", "2a", 0.6811, 0, 0.6532], ["O", "2a", 0.1153, 0, 0.7772], ["O", "2a", 0.2446, 0, 0.5303], ["O", "2a", 0.4383, 0, 0.1052], ["O", "2a", 0.5667, 0, 0.8463], ["O", "2a", 0.7909, 0, 0.4534], ["O", "2a", 0.9136, 0, 0.1893], ["O", "4b", 0.0144, 0.297, 0.4802], ["O", "4b", 0.1692, 0.1922, 0.1442], ["O", "4b", 0.351, 0.3019, 0.829]], "relaxed_in": "r²SCAN", "starting_structure": "a calculated one from the Materials Project"}, "ground_state": {"method": "r²SCAN", "program": "our DFT code", "energy_above_hull_meV_per_atom": 34, "magnetic_order": "none"}, "notes_on_the_results": {"notes": ["VASP then ran DD-RSH-CAM on two of the defect's structures and on the perfect cell, with the atoms held. Those are the states that were stable in r²SCAN or might become so, and the hybrid hasn't tested any other charge. The valence-band top is the perfect cell's highest level, moved by r²SCAN's step from its k-point to the true top, and the gap of 4.8 eV is DD-RSH-CAM's by our DFT code. These values leave out spin–orbit coupling, which hardly changes the ground state's gap. DD-RSH-CAM's share of exact exchange falls from 100% at short range to 20% at long range, which is the inverse of the crystal's electronic permittivity, and is half way between at 0.3 Å. Where a band edge is made of d levels whose shell isn't full, DD-RSH-CAM's gap can be far too wide: by 1 to 3 eV in the monoxides from MnO to NiO (Liu et al., 2020, J. Phys.: Condens. Matter 32, 015502). In our tests it is 0.7 eV too wide in TiO₂, whose shell is empty, and in LiCoO₂, whose cobalt has no moment, it is 6.5 eV where HSE06 gives 4.2. Our DFT code then ran each of VASP's DD-RSH-CAM supercells again, with its own PAW files, starting from VASP's spins, and sought no other spin. The hybrid's energies and forces, the potentials for its size corrections and the perfect cell's levels are all our DFT code's. VASP's runs give only the shapes and heights of the defect's orbitals, which decide whether a state counts, and the atoms' shares of the spin.", "As the Fermi level rises through the gap, the defect's charge goes from +2 to +1, then 0. (+2/+1) lies 3.70 eV above the valence-band top and 1.15 eV below the conduction-band bottom. (+1/0) isn't settled: at a charge of 0, a further electron may well be held like the one before it, but this method can't show by how much. It isn't known whether the defect can turn negative.", "Counting from the valence-band top, the study from r²SCAN's energies, in HSE06's gap of 3.7 eV, has (+2/+1) at 3.20 eV; (+1/0) not settled. That puts (+2/+1) 0.48 eV below HSE06's conduction-band bottom. That study's energy at a charge of +1 isn't plain r²SCAN's, whose self-interaction tends to spread a carrier. The trapped electron's energy is taken from its orbital, as calculated in the same structure without that carrier.", "At a charge of +2, its 2 nearest Ti (at first 1.84 to 1.96 Å away) move about 0.4 Å outwards. At a charge of +1, with one unpaired electron and 93% of the atoms' spin on one Ti, its 2 nearest Ti (at first 1.84 to 1.96 Å away) move by 0.2 to 0.5 Å outwards.", "At a charge of +2, DD-RSH-CAM leaves a force of 1.0 eV/Å, net of any in the perfect cell, on an atom, so that state might gain up to some tenths of an eV by relaxing. With self-interaction taken out, the study in r²SCAN traps an electron 0.48 eV from the conduction-band bottom, at a charge of +1. Methods can differ by half an eV or more on such a carrier, even on one structure.", "The remaining notes are on the crystal's structure and ground state.", "Another structure of this formula, one from the Materials Project in space group Cmmm, lies 9 meV per atom below the crystal."]}, "run_times": {"this_property": ["Our DFT code, r²SCAN DFPT permittivity and Born charges with their ground state (18 atoms, 75 k-points, further k-points of its own for the field's response): 32 s on 16 vCPUs (AMD EPYC).", "Our DFT code, RPA@r²SCAN dielectric matrix at one q-point with its ground state (18 atoms, 4 k-points, 850 empty bands, 150 eV screening cutoff): 19 s on 16 vCPUs (AMD EPYC).", "Our DFT code, DD-RSH-CAM single point (18 atoms, 48 k-points): 63 s on 16 vCPUs (AMD EPYC).", "Our DFT code, r²SCAN single point (18 atoms, 48 k-points): 13 s on 4 vCPUs (AMD EPYC).", "Our DFT code, HSE06 single point (18 atoms, 48 k-points): 56 s on 16 vCPUs (AMD EPYC).", "Our DFT code, r²SCAN single point with band energies (18 atoms, 100 k-points, bands at 4 k-points): 22 s on 4 vCPUs (AMD EPYC).", "Our DFT code, r²SCAN DFPT Γ-point phonons, permittivity and Born charges with their ground state (18 atoms, 75 k-points, further k-points of its own for the field's response): 65 s on 16 vCPUs (AMD EPYC).", "pydefect, finite-size charge corrections, 17 runs: 2 to 6 s each on 4 vCPUs, summing to 50 s.", "Our DFT code, DD-RSH-CAM single point of a supercell, 3 runs (1 k-point): from 11 min (90 atoms) to 33 min (89 atoms, spin-polarised) on 4 vCPUs (Intel Xeon), summing to 57 min.", "Its runs, timed or not, include those on the perfect crystal, and the semilocal search for the defect's structures."]}}